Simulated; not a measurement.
{"series": "Si(CH3)2(N(C(CH3)(NCH(CH3)2))(CH(CH3)2))*, on the clean faces of conductors", "what_changes": "the face", "about": "These values are gathered from the members' own records, and the series may have further members that aren't given here. A pair of members is compared in the methods that have both. The methods disagree on it if two put it in opposite orders, each by more than any stated margin, and it's otherwise too close to tell if one is within that margin. Signs are counted likewise. A percentage is null where the mean size is within the margin. Agreement between methods doesn't show that they're right.", "quantities": [{"quantity": "the energy of 10 CH4(g) + 2 NH3(g) + SiH4(g) → Si(CH3)2(N(C(CH3)(NCH(CH3)2))(CH(CH3)2))* + 13.5 H2(g), in eV", "methods_and_checks": ["Plane-wave PAW DFT. rev-vdW-DF2 made the structures and vibrations, from starts that learned potentials proposed, and r²SCAN+rVV10, optB88-vdW and RPBE are single points on those structures. optB88-vdW is close kin to rev-vdW-DF2, so their agreement shows little, and RPBE has no dispersion, so it binds large fragments too weakly. A star marks what is adsorbed. Each fragment is alone in its cell on a clean face, where a film that grows is crowded and rough. Energies are electronic, with no zero-point energy unless they say so. Against 9 binding energies of H, O and small molecules on Ru, Rh and Ir, derived from measurements, the mean absolute error was 0.33 eV (29% of the mean size) in rev-vdW-DF2, 0.49 (43%) in r²SCAN+rVV10, 0.33 (29%) in optB88-vdW and 0.29 (25%) in RPBE. In rev-vdW-DF2, all of them were too strong. RPBE's error is mostly that of NH₃ and two alkanes, which it binds too weakly or not at all. In rev-vdW-DF2, 7 differences between them of over 0.2 eV (0.61 on average) were 25% off, and 100% had the right sign. So rev-vdW-DF2 missed our pass mark (0.2 eV and 25%, with differences under 50% off and 85% right in sign). Trends between faces are barely tested. No measured case had a halogen, a precursor or a large ligand, or was on Mo or a compound."], "members": [{"member": "Co(0001)", "rev-vdW-DF2": 5.12, "r²SCAN+rVV10": 5.84, "optB88-vdW": 4.92, "RPBE": 10.05}, {"member": "Cu(111)", "rev-vdW-DF2": 5.83, "r²SCAN+rVV10": 6.35, "optB88-vdW": 5.55, "RPBE": 10.24}], "agreement": {"margin": 0.05, "all methods but RPBE": {"on_each_member's_sign": {"agree": 2, "disagree": 0}, "on_each_pair's_order": {"agree": 1, "disagree": 0}}, "all methods": {"on_each_member's_sign": {"agree": 2, "disagree": 0}, "on_each_pair's_order": {"agree": 1, "disagree": 0}}, "r²SCAN+rVV10 against rev-vdW-DF2": {"on_each_member's_sign": {"agree": 2, "disagree": 0}, "on_each_pair's_order": {"agree": 1, "disagree": 0}, "mean_difference": 0.62, "mean_absolute_difference_as_percent_of_the_mean_size": 11.3, "mean_absolute_difference_in_changes_between_members_as_percent_of_their_mean_size": 28.2}, "optB88-vdW against rev-vdW-DF2": {"on_each_member's_sign": {"agree": 2, "disagree": 0}, "on_each_pair's_order": {"agree": 1, "disagree": 0}, "mean_difference": -0.24, "mean_absolute_difference_as_percent_of_the_mean_size": 4.4, "mean_absolute_difference_in_changes_between_members_as_percent_of_their_mean_size": 11.3}, "RPBE against rev-vdW-DF2": {"on_each_member's_sign": {"agree": 2, "disagree": 0}, "on_each_pair's_order": {"agree": 1, "disagree": 0}, "mean_difference": 4.67, "mean_absolute_difference_as_percent_of_the_mean_size": 85.3, "mean_absolute_difference_in_changes_between_members_as_percent_of_their_mean_size": 73.2}}}]}